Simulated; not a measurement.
{"formula": "VPO4", "space_group": "Pnma", "property": "Bader charges", "method": {"name": "r²SCAN+U (U = 1 eV on V), with Bader's analysis of the density", "program": "our DFT code", "known_error": "In our tests on over 100 crystals, our DFT code's and VASP's mean charges of an element differed by 0.01 e in the median, and by about 0.3 e at most, in perchlorates, where our DFT code's match a calculation with all the electrons."}, "notes": ["A Bader charge is not an oxidation state: in a salt it's usually smaller, and in an alloy it also counts how the atoms share the space.", "Our own script averages the atoms' charges, and gives any maximum of the density on a bond between two like atoms of a non-metal or metalloid to those atoms.", "The remaining notes are on the crystal's structure and ground state.", "In our tests on oxides, the gap in r²SCAN with a U missed measured ones by 0.5 eV on average, and was about as often too wide as too narrow.", "r²SCAN+U can choose the wrong magnetic order, or give one to a crystal that really has none."], "values": {"mean_charges_e": {"V": 2.04, "P": 3.89, "O": -1.48}, "mean_basin_volumes_Å3": {"V": 8.3, "P": 2.7, "O": 13.7}}, "structure": {"cell": {"a": 8.679, "b": 6.456, "c": 4.712}, "sites": [["V", "4a", 0, 0, 0], ["P", "4c", 0.1767, 0.25, 0.4763], ["O", "4c", 0.1178, 0.25, 0.7879], ["O", "4c", 0.356, 0.25, 0.445], ["O", "8d", 0.1211, 0.0528, 0.3323]], "relaxed_in": "r²SCAN+U (U = 1 eV on V)", "starting_structure": "a calculated one from the Alexandria database"}, "ground_state": {"method": "r²SCAN+U", "program": "our DFT code", "energy_above_hull_meV_per_atom": 7, "magnetic_order": "antiferromagnetic"}, "notes_on_the_results": {"notes": ["The remaining notes are on the crystal's structure and ground state.", "The crystal lies 7 meV per atom above another structure of this formula, a measured one (COD 8103857) in space group Cmcm."]}, "run_times": {"this_property": ["Our DFT code, r²SCAN+U single point with Bader charges (24 atoms, 144 k-points, spin-polarised): 37 s on 16 vCPUs (AMD EPYC)."]}}